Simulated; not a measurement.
{"formula": "MgBeSe2", "space_group": "Cm", "property": "Seebeck coefficient against doping and temperature", "of": {"carriers": "holes"}, "method": {"name": "Boltzmann equation at a constant relaxation time, on HSE06's bands with spin–orbit coupling, as our own script fitted them to its levels and r²SCAN's", "program": "The DFT code and BoltzTraP2 26.3.1", "known_error": "In our only tests with gaps over 1 eV in r²SCAN, on three oxides and TiCoSb, whose gaps reach 2.2 eV, it fell short of all 14 measured coefficients, typically by a third."}, "notes": ["BoltzTraP2 interpolated the bands from 440 k-points that symmetry leaves distinct, and misses further points near the edges by about 1 meV.", "Each mass is that of one parabolic band with as many holes and the same conductivity or Seebeck coefficient.", "The values without an axis are for grains of all orientations side by side. In so low a symmetry the axes are the conductivity's principal ones, which are found anew at each doping and temperature.", "While one sign of carrier conducts, the coefficient depends on how the relaxation time changes with energy, and not on its length. The second set of values has scattering in proportion to the density of states, which in doped crystals missed measurements by more, nearly always falling short, and sometimes had the wrong sign.", "Doping only moves the Fermi level in the static crystal's bands, which is crude at 10²¹ per cm³. Phonon drag and polarons are left out, and whether the crystal can be so doped or so heated isn't calculated.", "The remaining notes are on the crystal's structure and ground state.", "The gap in r²SCAN is typically 20 to 30% too narrow, by our tests."], "caution": "Some of these results are doubtful; see the notes after them.", "values": {"net_doping_per_cm3": [1e+18, 1e+19, 1e+20, 1e+21], "seebeck_coefficient_microvolt_per_K": {"300 K": [484, 292, 133, 56], "600 K": [612, 416, 233, 100], "900 K": [689, 492, 300, 140]}, "seebeck_coefficient_with_scattering_by_density_of_states_microvolt_per_K": {"300 K": [398, 209, 63, 12], "600 K": [514, 318, 139, 35], "900 K": [587, 389, 200, 63]}, "seebeck_coefficient_by_axis_microvolt_per_K": {"best conducting": {"300 K": [482, 289, 128, 56], "600 K": [605, 409, 226, 99], "900 K": [683, 485, 294, 138]}, "second": {"300 K": [488, 297, 142, 44], "600 K": [615, 418, 233, 84], "900 K": [679, 481, 288, 127]}, "third": {"300 K": [488, 299, 157, 71], "600 K": [658, 462, 281, 128], "900 K": [742, 545, 352, 168]}}, "conductivity_over_relaxation_time_1e18_per_ohm_m_s": {"300 K": [0.04, 0.39, 3.3, 23], "600 K": [0.03, 0.3, 2.8, 21], "900 K": [0.025, 0.25, 2.4, 20]}, "conductivity_over_relaxation_time_by_axis_1e18_per_ohm_m_s": {"best conducting": {"300 K": [0.085, 0.83, 7.0, 43], "600 K": [0.063, 0.62, 5.7, 41], "900 K": [0.05, 0.5, 4.8, 38]}, "second": {"300 K": [0.024, 0.24, 2.1, 16], "600 K": [0.019, 0.19, 1.8, 14], "900 K": [0.016, 0.16, 1.5, 12]}, "third": {"300 K": [0.0092, 0.089, 0.78, 9.7], "600 K": [0.0086, 0.086, 0.86, 9.4], "900 K": [0.009, 0.09, 0.91, 9.3]}}, "fermi_level_below_the_valence_band_top_eV": {"300 K": [-0.08, -0.01, 0.07, 0.24], "600 K": [-0.23, -0.11, 0.02, 0.22], "900 K": [-0.41, -0.23, -0.05, 0.19]}, "conductivity_mass_in_electron_masses": {"300 K": [0.71, 0.73, 0.85, 1.2], "600 K": [0.93, 0.94, 1.0, 1.3], "900 K": [1.1, 1.1, 1.2, 1.4]}, "seebeck_mass_in_electron_masses": {"300 K": [0.93, 0.95, 1.1, 1.9], "600 K": [1.3, 1.3, 1.4, 1.8], "900 K": [1.5, 1.5, 1.6, 1.9]}, "highest_power_factor_over_relaxation_time_1e10_W_per_m_K2_s": {"300 K": 7.3, "600 K": 22, "900 K": 39}, "doping_at_that_power_factor_per_cm3": {"300 K": 7e+20, "600 K": 7e+20, "900 K": 1e+21}, "seebeck_coefficient_at_that_power_factor_microvolt_per_K": {"300 K": 64, "600 K": 117, "900 K": 140}, "with_a_coefficient_of_at_least_100_microvolt_per_K": {"highest_power_factor_over_relaxation_time_1e10_W_per_m_K2_s": {"300 K": 6.2}, "doping_at_that_power_factor_per_cm3": {"300 K": 2e+20}, "seebeck_coefficient_at_that_power_factor_microvolt_per_K": {"300 K": 101}}, "gap_of_these_bands_eV": 3.62}, "structure": {"cell": {"a": 12.912, "b": 3.875, "c": 6.926, "beta": 99.02}, "sites": [["Mg", "2a", 0, 0, 0], ["Mg", "2a", 0.241, 0, 0.7266], ["Be", "2a", 0.4894, 0, 0.4793], ["Be", "2a", 0.748, 0, 0.2476], ["Se", "2a", 0.2002, 0, 0.0782], ["Se", "2a", 0.4404, 0, 0.7742], ["Se", "2a", 0.6658, 0, 0.5121], ["Se", "2a", 0.9247, 0, 0.323]], "relaxed_in": "r²SCAN", "starting_structure": "a calculated one from the Alexandria database"}, "ground_state": {"method": "r²SCAN", "program": "dft", "energy_above_hull_meV_per_atom": 60, "magnetic_order": "none"}, "notes_on_the_results": {"notes": ["The bands are r²SCAN's, corrected by a fit to HSE06's own levels at 46 k-points. Near the edges the fit misses a point that is left out of it by about 2 meV, on average.", "The bands have a gap of 3.62 eV, against a gap of 3.25 eV in r²SCAN with spin–orbit coupling.", "Within 0.3 eV of their top, the valence bands have maxima at Γ (one valley) and at Γ (one valley, 0.15 eV lower).", "The highest power factor is sought among the dopings of 10¹⁷ to 10²¹ per cm³ that give the coefficient the carriers' own sign, and leave the Fermi level within 0.5 eV of the gap. At 900 K it is still rising at one of those limits. At 300 K its coefficient is under 100 μV/K in size, so the carriers' own conduction of heat would leave a poor thermoelectric."]}, "run_times": {"this_property": ["r²SCAN+SOC single point with band energies, 7 runs (8 atoms, 60 k-points): from 9 s (bands at 12 k-points) to 23 s (bands at 106 k-points) on 16 vCPUs (AMD EPYC), summing to 2.1 min.", "Gaussian-process model of a hybrid's correction to the bands, 3 runs: 2 to 3 s each on 4 vCPUs (AMD EPYC), summing to 7 s.", "HSE06+SOC single point with band energies, 2 runs (8 atoms, 30 k-points, light settings): 1.7 min (bands at 15 k-points) and 1.8 min (bands at 19 k-points) on 16 vCPUs (AMD EPYC).", "BoltzTraP2, band interpolation and Boltzmann transport (8 atoms, 14 bands, 440 irreducible k-points): 10 s on 4 vCPUs (AMD EPYC).", "BoltzTraP2, band interpolation and search for valleys (8 atoms, 14 bands, 440 irreducible k-points): 6 s on 4 vCPUs (AMD EPYC).", "Together these used 92 vCPU-minutes."]}}